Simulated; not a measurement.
{"formula": "K2PmSmS4", "space_group": "P2/m", "property": "band gap", "method": {"name": "HSE06, without phonons or spin–orbit coupling", "program": "our DFT code", "known_error": "In our tests on six semiconductors with 4f electrons in the core, HSE06's gap was narrower than the measured one, mostly an edge of absorption, by 0.35 eV on average and by up to 0.6."}, "notes": ["Real 4f levels can lie within the gap, and absorb light below it.", "Coordinates of k are in the reciprocal axes of the conventional cell.", "The remaining notes are on the crystal's structure and ground state.", "Pm and Sm are calculated as trivalent, with their 4f electrons held in the core, so those moments and levels are left out. Their PAW files are pslibrary's, regenerated with an added f projector that was set by agreement with VASP.", "Sm's empty 4f level may really lie below the conduction band, and narrow the gap."], "structure": {"cell": {"a": 7.144, "b": 4.124, "c": 7.661, "beta": 108.11}, "sites": [["K", "1a", 0, 0, 0], ["K", "1e", 0.5, 0.5, 0], ["Pm", "1f", 0, 0.5, 0.5], ["Sm", "1g", 0.5, 0, 0.5], ["S", "2m", 0.2379, 0, 0.7094], ["S", "2n", 0.2652, 0.5, 0.2913]], "relaxed_in": "r²SCAN+rVV10", "starting_structure": "a calculated one from the Alexandria database"}, "values": {"band_gap_eV": 3.13, "gap_type": "direct", "valence_top_at": "Γ", "conduction_bottom_at": "Γ", "least_direct_gap_eV": 3.13}, "ground_state": {"method": "r²SCAN+rVV10", "program": "our DFT code", "energy_above_hull_meV_per_atom": 0, "band_gap_eV": 2.54, "magnetic_order_without_4f_moments": "none"}, "notes_on_the_results": {"notes": ["The conduction bands are as low at the zone-boundary point k = (0.5, 0.5, −0.5), to within 0.01 eV."]}, "run_times": {"this_property": ["Our DFT code, HSE06 single point with band energies (8 atoms, 50 k-points, bands at 5 k-points): 66 s on 16 vCPUs (Intel Xeon)."]}}